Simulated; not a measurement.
{"formula": "Cu3ZnW4O16", "space_group": "P1", "property": "refractive index and optical absorption", "method": {"name": "r²SCAN by independent particles, moved to HSE06's gap, without excitons, local fields, phonons or spin–orbit coupling", "program": "dft", "known_error": "We have no test on magnets, and in our tests on 54 other crystals with direct gaps over 1.2 eV, it missed the refractive index measured below the gap by 3% on average."}, "notes": ["The onsets share the error of HSE06's gap. In our tests on nine magnetic oxides of copper, HSE06's gap was always wider than the measured one, by 1.4 eV on average.", "The remaining notes are on the crystal's structure and ground state.", "r²SCAN can choose the wrong magnetic order, or give one to a crystal that really has none."], "caution": "Some of these results are doubtful; see the notes after them.", "structure": {"cell": {"a": 4.697, "b": 4.877, "c": 11.68, "alpha": 88.34, "beta": 83.64, "gamma": 87.63}, "sites": [["Cu", "1a", 0, 0, 0], ["Cu", "1a", 0.0041, 0.4908, 0.8417], ["Cu", "1a", 0.9867, 0.9935, 0.5019], ["Zn", "1a", 0.9829, 0.4792, 0.3288], ["W", "1a", 0.47, 0.4955, 0.5837], ["W", "1a", 0.4933, 0.5085, 0.0843], ["W", "1a", 0.5155, 0.9894, 0.7581], ["W", "1a", 0.512, -0.0034, 0.2609], ["O", "1a", 0.2338, 0.1486, 0.8623], ["O", "1a", 0.2319, 0.145, 0.3643], ["O", "1a", 0.2355, 0.664, 0.4923], ["O", "1a", 0.2566, 0.6777, 0.995], ["O", "1a", 0.2733, 0.1885, 0.6268], ["O", "1a", 0.279, 0.6717, 0.7306], ["O", "1a", 0.2887, 0.6858, 0.2293], ["O", "1a", 0.2923, 0.2024, 0.1276], ["O", "1a", 0.7112, 0.2966, 0.7184], ["O", "1a", 0.7045, 0.8136, 0.6119], ["O", "1a", 0.7223, 0.3092, 0.2225], ["O", "1a", 0.7252, 0.822, 0.1136], ["O", "1a", 0.7442, 0.8271, 0.3512], ["O", "1a", 0.7503, 0.8153, 0.8476], ["O", "1a", 0.7537, 0.3349, 0.4844], ["O", "1a", 0.7716, 0.3439, 0.9823]], "relaxed_in": "r²SCAN", "starting_structure": "a calculated one from the Materials Project"}, "values": {"refractive_index_at_long_wavelengths": 2.21, "electronic_permittivity": 4.87, "refractive_index_at_589_nm": 2.27, "refractive_index_at_589_nm_by_polarisation": {"at 31° from c": 2.11, "at 24° from b": 2.33, "at 28° from a": 2.37}, "birefringence_at_long_wavelengths": 0.219, "birefringence_at_589_nm": 0.256, "abbe_number": 24, "onset_of_direct_absorption_at_1_per_μm_eV": 3.58, "onset_above_band_gap_eV": 0.19, "onset_of_direct_absorption_at_10_per_μm_eV": 4.1, "direct_absorption_at_589_nm_per_μm": 0, "efficiency_of_an_ideal_solar_cell_0.5_μm_thick_by_direct_absorption_percent": 0.8}, "ground_state": {"method": "r²SCAN", "program": "dft", "energy_above_hull_meV_per_atom": 7, "magnetic_order": "antiferromagnetic"}, "notes_on_the_results": {"notes": ["Every transition is moved up by 2.41 eV, which makes the least direct gap 3.55 eV, as in HSE06. The band gap in HSE06 is 3.39 eV, and without phonons nothing is absorbed between the two. The calculated cell, of 48 atoms, is nearly 4 copies of a smaller one, whose bands it folds together, so the least direct gap here may be an indirect gap of that smaller cell.", "The transition across r²SCAN's least direct gap is forbidden or nearly so: its Kane energy 2|p|²/m is under 0.01 eV. The first transition at that point whose mean Kane energy is 1 eV or more lies 2.98 eV higher.", "Some polarisation reaches 1 per μm at 3.56 eV, and at 3.67 eV all of them do, a spread of 0.12 eV. The first polarisation lies at 24° from a and the last at 44° from c, 85° apart. In between, the strongest absorption falls back to 1.6 per μm, at 3.65 eV.", "Up to 11 eV, the mean ε₂, smoothed by 0.1 eV, has peaks of 2.0 at 4.3 eV and 6.8 at 7.0 eV.", "The shift exceeds the gap that it corrects, so the strength of the absorption near the edge is uncertain. Where that absorption is strong, the index is uncertain too, even at long wavelengths. In a magnet one shift for all transitions is crude, and those within an ion's own shell, which colour many such crystals, are missing. If p, d or f levels of W form a band edge, spin–orbit coupling mixes them, which can brighten a weak or forbidden transition, though not one that parity forbids, and can shrink the spread between polarisations.", "The remaining notes are on the crystal's structure and ground state.", "Without a U, the gap in r²SCAN of a compound with moments on an open d shell can be several times too narrow."]}, "run_times": {"this_property": ["HSE06 single point with band energies (48 atoms, 20 k-points, bands at 8 k-points, spin-polarised): 3.6 min on 32 vCPUs (AMD EPYC).", "r²SCAN single point with independent-particle optics (48 atoms, 96 k-points, 385 bands, k·p interpolation between the k-points, spin-polarised): 10 min on 16 vCPUs (AMD EPYC).", "r²SCAN single point with independent-particle optics (48 atoms, 96 k-points, 1 k-point for the optics, 99 empty bands, spin-polarised): 7.6 min on 16 vCPUs (AMD EPYC).", "Together these used 6.7 vCPU-hours."]}}